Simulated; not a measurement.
{"formula": "TbSb", "space_group": "Fm-3m", "property": "surface energy and work function", "of": {"face": "(1 0 0)", "termination": "TbSb, with TbSb at 3.09 Å beneath it as cut"}, "method": {"name": "r²SCAN+rVV10 on a slab", "program": "our DFT code", "known_error": "In our r²SCAN tests, work functions were 0.2 eV too low on average and up to 0.7 (37 faces of 16 crystals), and five elements' mean surface energies within 21% of measurement; compounds' are untested."}, "notes": ["The surface stress is rough: in our test on one face of a metal, it went from 0.8 to 1.9 N/m with the mesh and the thickness.", "The cut breaks 10.5 Tb–Sb (3.09 Å) bonds per nm², for the two new faces together.", "The slab is bare and stoichiometric. A learned potential (PET-OMat) chose its cut and starting positions, from which r²SCAN+rVV10 relaxed it. A reconstruction may have been missed, and no other thickness was tried.", "The values leave out spin–orbit coupling.", "The remaining notes are on the crystal's structure and ground state.", "Tb is calculated as trivalent, with its 4f electrons held in the core, so their moment and levels are left out. Its PAW file is pslibrary's, regenerated with an added f projector that was set by agreement with VASP.", "The ground state's values with spin–orbit coupling are our DFT code's without it, plus the changes that VASP finds in r²SCAN, since our DFT code can't add it with our PAW files that hold 4f electrons in the core."], "structure": {"cell": {"a": 6.185}, "sites": [["Tb", "4a", 0, 0, 0], ["Sb", "4b", 0.5, 0.5, 0.5]], "relaxed_in": "r²SCAN+rVV10", "starting_structure": "a measured one from the Crystallography Open Database", "slab": {"atoms": 10, "thickness_A": 15.5, "surface_cell": {"a": 4.37, "b": 4.37, "gamma": 90.0}}}, "values": {"surface_energy_J_per_m2": 0.77, "work_function_eV": 4.16, "tensile_surface_stress_averaged_over_directions_N_per_m": 1.1, "outer_atoms_move_out_from_slab_middle_A": {"Tb": -0.11, "Sb": 0.1}}, "ground_state": {"method": "r²SCAN+rVV10", "program": "our DFT code", "energy_above_hull_meV_per_atom": 0, "magnetic_order_without_4f_moments": "none"}, "run_times": {"this_property": ["The learned potential PET-OMat, first guess at the structure, which DFT may not use (2 atoms): 9 s on 4 vCPUs (AMD EPYC).", "The learned potential PET-OMat, screening and relaxations of candidate slabs, 3 runs (at most 112 atoms): from 18 s (1 face) to 33 s (8 faces) on 16 vCPUs, summing to 69 s.", "Our DFT code, r²SCAN+rVV10 relaxation in a fixed cell, 5 runs (cell with vacuum): from 10 s (10 atoms, 81 k-points, 4 steps) to 47 s (28 atoms, 30 k-points, 4 steps) on 16 vCPUs (AMD EPYC), summing to 2.1 min.", "Our DFT code, r²SCAN+rVV10 single point, 5 runs: from 27 s (2 atoms, 3,549 k-points) to 76 s (4 atoms, 1,976 k-points) on 4 vCPUs (AMD EPYC), summing to 4.0 min.", "Our DFT code, r²SCAN+rVV10 single point, 4 runs (cell with vacuum): from 18 s (14 atoms, 117 k-points) to 48 s (16 atoms, 104 k-points) on 16 vCPUs (AMD EPYC), summing to 2.3 min.", "Together these used 1.8 vCPU-hours.", "These runs were for 5 cuts of its faces together."]}}